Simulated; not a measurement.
{"formula": "Li4(BH4)(NH2)3", "space_group": "I2_13", "property": "dielectric response", "method": {"name": "r²SCAN perturbation theory, at 0 K", "program": "dft"}, "notes": ["Harmonic stretches of bonds to H lie several per cent above the real ones.", "Any group that turns in the real crystal, and would add to the static permittivity, is held here in one orientation.", "The indices and the reflectance, at normal incidence, hold well below the gap and above the vibrations, and the polarisability is by Clausius and Mossotti's relation.", "Tensors have x along a and y in the plane of a and b, and a Born tensor is that of the atom at its site's listed position, with a row for each direction of the field. An element's sites are numbered in the structure's order.", "The listed frequencies are harmonic, at Γ and transverse, with each degenerate set given once. Stability away from Γ wasn't calculated.", "The static permittivity is for a cell that keeps its shape, so it leaves out any part from a piezoelectric strain.", "The remaining notes are on the crystal's structure and ground state.", "The gap in r²SCAN is typically 20 to 30% too narrow, by our tests."], "caution": "The crystal's structure or ground state is in some doubt; see the notes after the results.", "values": {"static_permittivity": 5.69, "electronic_permittivity": 2.54, "ionic_permittivity": 3.15, "refractive_index": 1.59, "principal_refractive_indices": [1.593, 1.593, 1.593], "birefringence": 0.0, "reflectance_below_the_gap": 0.052, "electronic_polarisability_Å3_per_formula_unit": 11.6, "static_permittivity_tensor": [[5.69, 0, 0], [0, 5.69, 0], [0, 0, 5.69]], "electronic_permittivity_tensor": [[2.54, 0, 0], [0, 2.54, 0], [0, 0, 2.54]], "born_charges_e": [{"site": "Li1", "mean": 0.96, "tensor": [[0.96, 0.03, 0.02], [0.02, 0.96, 0.03], [0.03, 0.02, 0.96]]}, {"site": "Li2", "mean": 0.91, "tensor": [[0.92, 0, 0], [0, 0.96, 0.02], [0, 0.02, 0.85]]}, {"site": "Li3", "mean": 0.94, "tensor": [[1.03, 0, 0], [0, 0.98, -0.08], [0, -0.1, 0.83]]}, {"site": "B", "mean": 0.16, "tensor": [[0.16, -0.05, -0.04], [-0.04, 0.16, -0.05], [-0.05, -0.04, 0.16]]}, {"site": "N", "mean": -1.19, "tensor": [[-1.29, -0.21, 0.23], [-0.2, -1.14, 0.14], [0.22, 0.11, -1.13]]}, {"site": "H1", "mean": -0.26, "tensor": [[-0.26, -0.1, -0.1], [-0.1, -0.26, -0.1], [-0.1, -0.1, -0.26]]}, {"site": "H2", "mean": 0.15, "tensor": [[0.2, 0.18, -0.01], [0.16, 0.03, -0.11], [-0.02, -0.1, 0.24]]}, {"site": "H3", "mean": 0.13, "tensor": [[-0.02, -0.2, 0.09], [-0.19, 0.17, 0.01], [0.08, -0.01, 0.25]]}, {"site": "H4", "mean": -0.31, "tensor": [[-0.22, -0.04, 0.13], [-0.04, -0.18, 0.04], [0.13, 0.03, -0.53]]}], "infrared_active_frequencies_cm-1": [100, 132, 133, 144, 159, 180, 200, 207, 225, 242, 252, 295, 306, 311, 313, 326, 329, 355, 361, 365, 384, 387, 396, 419, 427, 439, 479, 502, 522, 528, 582, 596, 661, 680, 695, 751, 1087, 1090, 1250, 1293, 1297, 1531, 1539, 1548, 2375, 2410, 2419, 2443, 3416, 3417, 3418, 3494, 3495, 3496], "permittivity_that_each_adds": [0.03, 0.0, 0.08, 0.01, 0.0, 0.35, 0.2, 0.22, 0.0, 0.01, 0.02, 0.0, 0.02, 0.08, 0.04, 0.04, 0.04, 0.0, 0.01, 0.27, 0.01, 0.81, 0.02, 0.03, 0.41, 0.0, 0.25, 0.03, 0.02, 0.0, 0.01, 0.01, 0.03, 0.03, 0.0, 0.0, 0.01, 0.0, 0.0, 0.0, 0.0, 0.01, 0.0, 0.0, 0.0, 0.01, 0.0, 0.01, 0.0, 0.0, 0.0, 0.0, 0.0, 0.0], "other_optical_frequencies_cm-1": [155, 181, 184, 205, 240, 277, 303, 330, 334, 354, 362, 363, 379, 409, 443, 449, 483, 507, 610, 662, 680, 733, 1091, 1246, 1296, 1545, 1556, 2374, 2423, 2435, 3416, 3419, 3495, 3497], "highest_polar_longitudinal_frequency_cm-1": 3496}, "structure": {"cell": {"a": 10.472}, "sites": [["Li", "8a", 0.267, 0.267, 0.267], ["Li", "12b", 0.7304, 0, 0.25], ["Li", "12b", 0.9676, 0, 0.25], ["B", "8a", 0.1385, 0.1385, 0.1385], ["N", "24c", 0.1104, 0.3675, 0.8475], ["H", "8a", 0.0713, 0.0713, 0.0713], ["H", "24c", 0.0547, 0.4468, 0.8568], ["H", "24c", 0.0721, 0.3346, 0.3689], ["H", "24c", 0.1056, 0.1324, 0.2501]], "relaxed_in": "r²SCAN", "starting_structure": "a measured one from the Crystallography Open Database"}, "ground_state": {"method": "r²SCAN", "program": "dft", "energy_above_hull_meV_per_atom": 5, "magnetic_order": "none"}, "notes_on_the_results": {"notes": ["Of the 3.15 that the ions add to the mean permittivity, 0.81 comes from the vibration at 387 cm⁻¹ (kinetic energy 46% Li, 39% N and 14% H), 0.41 from that at 427 cm⁻¹ (45% H, 32% Li and 22% N) and 0.35 from that at 180 cm⁻¹ (37% Li, 22% N, 22% B and 19% H). The polar vibrations' mean frequency, weighted by what each adds and taken over inverse squares, is 277 cm⁻¹. That leaves out those under 133 cm⁻¹, which together add only 0.04.", "The lowest optical vibration's kinetic energy is 42% N, 36% Li and 17% H, and the highest one's 92% H.", "The remaining notes are on the crystal's structure and ground state.", "Its volume ends 6% smaller than in the measured structure from which it began, which is beyond the usual error."], "on_the_method": {"known_error": "In our tests against measurements, in r²SCAN, electronic permittivities of main-group and closed-shell compounds were typically 4% too high (65 crystals), and static ones under 20 were 4% off (85, mostly measured at room temperature), but no tested crystal was molecular or hydrogen-bonded."}}, "run_times": {"this_property": ["r²SCAN DFPT Γ-point phonons, permittivity and Born charges with their ground state (72 atoms, 3×3×3 k-mesh, further k-points of its own for the field's response): 2.5 min on 16 vCPUs (AMD EPYC)."]}}